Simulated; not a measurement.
{"material": "amorphous SiO₂/largely crystalline HfO₂ with an oxide layer of 75% In and 25% V", "family": "dipole layers between amorphous silica and largely crystalline hafnia", "design": {"dopant": "In", "codopant": "V", "share": 25}, "added_cations_1e14_per_cm2": {"In": 5.44, "V": 1.81}, "method": "Learned potentials made this structure. NEP89 quenched the two films, and PET-MAD relaxed them, and then, with every mass set to 25 u, melted the middle of the stack at 5000 K, held it at 3200 K for 4.5 ps, cooled it to 1400 K in 9 ps and then to 100 K, and relaxed it. r²SCAN at 500 eV (PAW, Γ point, dipole correction) then relaxed it for up to 12 steps, towards 0.12 eV/Å. Atoms tagged 0 stayed where the potentials put them, and those tagged 2 moved as one body. The undoped stacks' and crystalline oxides' values were calculated beforehand in the DFT code, with the same PAW files. A threshold shift is the vacuum step of a blank, which is the same stack with a layer of HfO₂, less this stack's.", "check_against_measurements": "This method missed its check: for six elements, differences between mean shifts were 0.32 V off, where 0.25 was allowed and predicting no change gives 0.44. That supports a large change's direction, and not its size. The other quantities are unchecked. No measured shift was compared for In. No measured shift was compared for V.", "limits": "There is no silicon channel, gate metal or fixed charge, and the layer was put at the interface by hand. The potentials have no explicit long-range electrostatics. PET-MAD's energies favour large dipoles more than r²SCAN's do, so it probably exaggerates differences between layers. The slab's free faces can set its gap. The melt's height is fixed by an assumed volume for each oxide, which the added thickness mostly repeats.", "note": "This is one small glass. Its step scatters from glass to glass by 0.6 to 1.2 V, depending on the layer, so only the mean of many is a prediction. A state's shares are as the DFT code divides it among the atoms, and another division would give other shares.", "zero_of_the_shifts": "The blank only adds HfO₂ to HfO₂, which should shift nothing, yet its vacuum step lies 0.26 ± 0.05 V from that of the stack with no layer, for an unknown cause. So the zero of these shifts is unsure by about that much, and those from the blank were mostly more negative than the measured ones. This layer's mean shift is negative from the blank and positive from the stack with no layer, so the calculation doesn't show which way it moves a threshold.", "threshold_shift_of_all_cells_V": {"mean": -0.093, "standard_error": 0.066, "cells": 123, "mean_from_the_stack_with_no_layer": 0.174}, "r2SCAN": {"vacuum_step_hafnia_less_silica_eV": -1.264, "slab_gap_eV": 2.764, "highest_filled_state_shares": {"O": 0.95, "Si": 0.01, "Hf": 0.04, "V": 0.0, "In": 0.0}, "lowest_empty_state_shares": {"O": 0.34, "Si": 0.01, "Hf": 0.01, "V": 0.49, "In": 0.15}, "threshold_shift_V": 0.314, "largest_force_left_eV_per_angstrom": 0.868, "dopants": {"In": {"effective_coordination_number": 4.59, "oxygen_bond_angstrom": 2.117, "share_of_its_oxygens_on_Si": 0.43, "share_of_its_oxygens_on_Hf": 0.39}, "V": {"effective_coordination_number": 3.74, "oxygen_bond_angstrom": 1.712, "share_of_its_oxygens_on_Si": 0.12, "share_of_its_oxygens_on_Hf": 0.5}}, "Si_O_Si_bridges": 42, "oxygens_on_one_Si": 12, "O_O_bonds": 0}, "structure_from_the_learned_potentials": {"cell_angstrom": [10.5, 10.5, 29.0], "elements": "O O O O Si O O Si O O O Si O O Si O O Si O O O O O O O O O O Si O Si O Si O O Si O Si O O O O Si O Si O O Si O O Si Si Si O O Si O O O O O Si Si O Si Si O Si Si Si O O O O O O O O O O Hf Hf Hf Hf Hf O Hf O O Hf Hf O O O O O O O O Hf O O O Hf Hf O Hf O O Hf Hf O Hf O O Hf O O O O O O Hf O O Hf Hf Hf O O Hf Hf Hf O Hf O O O O O O O O O V O O O In O O In O V O O O O In O In O In O In O", "tags": "0100001010110000100011001011011001110111011010101010100011111110001101102121212122212111221212222211221212211112222121111221121121112222111112211111111111111111111111", "positions_angstrom": [[1.927, 1.31, 7.527], [7.069, 9.103, 11.706], [3.949, 4.829, 5.756], [0.362, 1.265, 5.406], [1.901, 1.433, 5.894], [4.692, 8.739, 5.271], [4.499, 8.745, 12.267], [2.369, 4.428, 5.885], [1.1, 1.345, 11.798], [0.579, 6.617, 7.329], [9.047, 9.872, 14.884], [5.868, 5.149, 11.979], [9.398, 4.539, 7.106], [5.057, 4.369, 7.956], [8.849, 8.543, 5.951], [2.846, 0.21, 5.379], [7.792, 7.362, 15.008], [0.757, 1.27, 8.643], [10.086, 7.746, 5.23], [2.122, 8.178, 5.75], [7.816, 1.117, 11.337], [5.976, 6.752, 11.928], [7.41, 8.107, 5.318], [7.438, 3.297, 8.332], [5.555, 2.458, 9.944], [5.612, 6.641, 6.565], [5.264, 8.246, 9.753], [9.73, 5.821, 11.867], [5.364, 5.053, 6.525], [1.76, 3.856, 11.722], [4.44, 1.344, 10.194], [6.166, 9.104, 7.39], [8.04, 3.655, 6.855], [3.015, 2.092, 10.024], [0.006, 5.186, 9.427], [8.98, 8.17, 9.119], [9.86, 1.13, 7.838], [3.538, 10.006, 12.442], [3.359, 10.441, 13.972], [0.625, 2.577, 9.58], [2.357, 2.89, 5.332], [8.293, 6.772, 9.693], [5.729, 8.216, 11.356], [6.804, 4.389, 6.044], [1.686, 2.566, 10.828], [1.598, 4.3, 7.341], [2.071, 9.518, 11.836], [5.981, 8.136, 6.082], [4.301, 0.742, 11.695], [1.528, 5.65, 5.131], [2.798, 0.969, 15.105], [9.491, 1.085, 6.251], [6.059, 3.761, 9.131], [8.904, 10.156, 5.8], [3.611, 9.394, 7.577], [0.962, 7.053, 5.812], [7.126, 4.541, 12.839], [8.452, 9.608, 9.639], [9.818, 10.0, 11.874], [0.891, 10.448, 9.604], [6.144, 4.779, 10.384], [8.234, 10.099, 11.172], [0.821, 10.334, 11.212], [8.875, 8.168, 7.525], [4.966, 9.235, 8.468], [0.256, 5.11, 7.844], [10.384, 7.806, 9.945], [9.76, 6.299, 10.363], [3.306, 9.262, 5.978], [8.89, 8.412, 15.615], [4.886, 0.19, 9.186], [8.444, 2.309, 6.031], [2.582, 6.641, 23.807], [0.852, 3.268, 18.24], [2.578, 1.392, 23.81], [2.424, 0.31, 20.139], [6.079, 9.081, 23.866], [6.088, 2.796, 20.013], [4.326, 1.431, 21.856], [4.325, 0.126, 18.489], [9.58, 5.27, 22.336], [4.33, 2.685, 23.44], [0.831, 7.933, 23.438], [0.892, 6.043, 16.048], [7.828, 7.934, 23.437], [1.406, 5.298, 14.223], [0.916, 7.096, 19.684], [9.588, 0.315, 20.263], [7.829, 1.434, 21.855], [0.83, 2.683, 23.438], [0.833, 1.808, 19.782], [2.58, 9.082, 23.869], [7.907, 0.371, 18.315], [0.831, 4.155, 22.05], [0.826, 1.433, 21.854], [2.58, 3.833, 23.867], [9.578, 6.638, 23.808], [7.827, 6.684, 21.853], [4.31, 3.161, 18.173], [2.376, 9.864, 18.259], [6.078, 6.64, 23.808], [9.58, 3.829, 23.861], [2.848, 8.149, 19.523], [2.582, 0.02, 22.341], [9.611, 9.685, 18.548], [6.079, 1.392, 23.81], [6.079, 5.27, 22.337], [7.683, 5.767, 18.028], [9.539, 5.564, 20.099], [7.808, 6.851, 19.731], [4.358, 1.728, 19.762], [7.829, 9.407, 22.05], [6.08, 0.02, 22.34], [9.58, 9.078, 23.861], [6.08, 3.832, 23.864], [7.854, 1.772, 19.78], [4.327, 6.682, 21.851], [0.646, 0.531, 18.196], [6.172, 8.123, 19.417], [0.882, 5.817, 18.171], [6.079, 5.615, 20.214], [4.329, 4.155, 22.05], [4.329, 7.932, 23.438], [3.891, 2.289, 15.16], [2.616, 2.844, 19.985], [7.83, 2.685, 23.438], [6.14, 9.86, 18.208], [9.602, 4.29, 18.446], [4.33, 9.405, 22.051], [2.648, 5.628, 20.12], [2.62, 4.295, 18.418], [4.431, 6.985, 19.82], [9.581, 0.02, 22.338], [0.833, 9.406, 22.051], [2.58, 5.27, 22.337], [7.829, 4.156, 22.049], [0.792, 8.531, 18.248], [4.75, 6.199, 15.232], [6.149, 0.273, 20.166], [9.427, 8.087, 19.83], [2.589, 4.714, 16.41], [9.58, 1.388, 23.81], [0.829, 6.681, 21.853], [9.609, 2.871, 20.044], [4.189, 7.038, 16.567], [6.492, 1.847, 14.256], [8.41, 8.694, 17.188], [5.949, 1.05, 16.693], [6.119, 4.228, 18.41], [10.329, 7.644, 15.62], [2.573, 7.462, 16.397], [7.703, 5.528, 15.818], [9.666, 4.905, 16.343], [5.679, 2.279, 15.631], [9.471, 2.696, 13.446], [6.287, 3.92, 16.108], [5.103, 8.422, 16.979], [4.396, 5.947, 18.061], [7.556, 2.605, 12.625], [7.966, 3.156, 18.206], [10.163, 0.802, 14.005], [4.511, 4.586, 12.674], [3.428, 4.613, 14.411], [1.386, 1.603, 14.673], [0.165, 4.343, 12.891], [2.716, 0.143, 16.463]]}, "structure_after_r2SCAN": {"cell_angstrom": [10.5, 10.5, 29.0], "elements": "O O O O Si O O Si O O O Si O O Si O O Si O O O O O O O O O O Si O Si O Si O O Si O Si O O O O Si O Si O O Si O O Si Si Si O O Si O O O O O Si Si O Si Si O Si Si Si O O O O O O O O O O Hf Hf Hf Hf Hf O Hf O O Hf Hf O O O O O O O O Hf O O O Hf Hf O Hf O O Hf Hf O Hf O O Hf O O O O O O Hf O O Hf Hf Hf O O Hf Hf Hf O Hf O O O O O O O O O V O O O In O O In O V O O O O In O In O In O In O", "tags": "0100001010110000100011001011011001110111011010101010100011111110001101102121212122212111221212222211221212211112222121111221121121112222111112211111111111111111111111", "positions_angstrom": [[1.927, 1.31, 7.527], [6.988, 9.385, 11.683], [3.949, 4.829, 5.756], [0.362, 1.265, 5.406], [1.901, 1.433, 5.894], [4.692, 8.739, 5.271], [4.481, 8.674, 12.383], [2.369, 4.428, 5.885], [1.039, 1.178, 11.786], [0.579, 6.617, 7.329], [9.048, 10.231, 14.75], [6.132, 5.337, 11.746], [9.398, 4.539, 7.106], [5.057, 4.369, 7.956], [8.849, 8.543, 5.951], [2.846, 0.21, 5.379], [7.885, 7.656, 14.434], [0.757, 1.27, 8.643], [10.086, 7.746, 5.23], [2.122, 8.178, 5.75], [8.025, 1.254, 11.015], [6.219, 6.915, 11.718], [7.41, 8.107, 5.318], [7.438, 3.297, 8.332], [5.466, 2.574, 10.001], [5.612, 6.641, 6.565], [5.181, 8.366, 9.816], [9.804, 5.801, 11.879], [5.364, 5.053, 6.525], [1.81, 3.676, 11.916], [4.457, 1.318, 10.097], [6.166, 9.104, 7.39], [8.04, 3.655, 6.855], [2.975, 1.969, 10.079], [0.066, 5.173, 9.433], [9.024, 8.14, 9.109], [9.86, 1.13, 7.838], [3.489, 9.94, 12.291], [3.104, 10.68, 13.636], [0.624, 2.538, 9.641], [2.357, 2.89, 5.332], [8.379, 6.74, 9.688], [5.736, 8.387, 11.382], [6.804, 4.389, 6.044], [1.663, 2.471, 10.907], [1.598, 4.3, 7.341], [2.088, 9.375, 11.629], [5.981, 8.136, 6.082], [4.422, 0.506, 11.487], [1.528, 5.65, 5.131], [2.855, 1.45, 14.639], [9.491, 1.085, 6.251], [6.09, 3.759, 9.099], [8.904, 10.156, 5.8], [3.611, 9.394, 7.577], [0.962, 7.053, 5.812], [7.334, 4.818, 12.753], [8.415, 9.548, 9.584], [9.778, 9.915, 11.778], [0.871, 10.401, 9.522], [6.612, 4.735, 10.298], [8.25, 10.189, 11.053], [0.787, 10.18, 11.111], [8.875, 8.168, 7.525], [4.966, 9.235, 8.468], [0.256, 5.11, 7.844], [10.443, 7.808, 9.934], [9.844, 6.291, 10.382], [3.306, 9.262, 5.978], [8.913, 8.645, 15.177], [4.993, 0.309, 8.973], [8.444, 2.309, 6.031], [2.883, 7.04, 22.976], [1.129, 3.593, 17.404], [2.879, 1.79, 22.979], [2.664, 0.66, 19.36], [6.381, 9.48, 23.035], [6.374, 3.152, 19.144], [4.628, 1.83, 21.025], [4.637, 0.236, 17.914], [9.881, 5.668, 21.505], [4.631, 3.083, 22.609], [1.132, 8.332, 22.607], [1.227, 6.617, 15.32], [8.13, 8.332, 22.606], [1.747, 5.971, 13.501], [1.156, 7.403, 18.893], [9.871, 0.706, 19.443], [8.13, 1.832, 21.024], [1.131, 3.082, 22.608], [1.095, 2.168, 18.944], [2.882, 9.48, 23.038], [8.227, 0.692, 17.463], [1.132, 4.554, 21.219], [1.127, 1.831, 21.023], [2.881, 4.231, 23.036], [9.88, 7.036, 22.977], [8.128, 7.082, 21.022], [4.59, 3.501, 17.339], [2.643, 10.16, 17.596], [6.379, 7.039, 22.977], [9.881, 4.228, 23.03], [3.1, 8.442, 18.784], [2.883, 0.418, 21.51], [9.884, 10.012, 17.815], [6.381, 1.79, 22.979], [6.381, 5.669, 21.506], [8.124, 6.003, 17.206], [9.848, 5.931, 19.267], [8.143, 7.244, 18.807], [4.668, 2.047, 18.913], [8.13, 9.805, 21.219], [6.381, 0.419, 21.509], [9.882, 9.476, 23.03], [6.382, 4.23, 23.034], [8.136, 2.121, 18.926], [4.629, 7.08, 21.02], [0.885, 0.834, 17.418], [6.43, 8.467, 18.686], [1.057, 6.136, 17.339], [6.399, 5.975, 19.351], [4.631, 4.553, 21.219], [4.63, 8.331, 22.607], [3.983, 2.678, 14.429], [2.912, 3.148, 19.148], [8.131, 3.083, 22.607], [6.478, 10.139, 17.442], [9.862, 4.617, 17.603], [4.631, 9.803, 21.22], [2.924, 5.942, 19.288], [2.884, 4.605, 17.633], [4.731, 7.334, 19.004], [9.882, 0.418, 21.507], [1.135, 9.805, 21.22], [2.881, 5.668, 21.506], [8.13, 4.555, 21.218], [1.056, 8.834, 17.462], [5.014, 6.465, 14.444], [6.527, 0.66, 19.353], [9.767, 8.461, 19.15], [2.786, 5.085, 15.667], [9.881, 1.786, 22.98], [1.13, 7.079, 21.022], [9.876, 3.272, 19.194], [4.533, 7.398, 15.741], [6.466, 2.012, 13.582], [8.444, 8.74, 16.81], [6.072, 1.393, 16.095], [6.437, 4.594, 17.562], [10.422, 8.062, 15.066], [2.905, 7.916, 15.623], [7.981, 5.619, 14.602], [10.025, 5.163, 15.136], [5.766, 2.572, 14.98], [9.461, 2.862, 13.235], [6.47, 4.158, 15.352], [5.502, 8.745, 16.103], [4.707, 6.324, 17.219], [7.726, 2.854, 12.157], [8.269, 3.434, 17.309], [10.243, 1.048, 13.783], [4.74, 4.664, 12.131], [3.546, 4.894, 13.731], [1.387, 2.066, 14.413], [0.284, 4.477, 13.14], [3.096, 0.8, 16.056]]}, "run_times": ["melt and quench of 2 cells with the learned potential PET-MAD, 64 runs (166 atoms): 2,128 to 5,548 s each on 4 vCPUs (AMD EPYC, Intel Xeon).", "r²SCAN relaxation, 127 runs (166 atoms): 118 to 1,987 s each on 16 vCPUs (AMD EPYC, Intel Xeon).", "HSE06 single point, 4 runs (166 atoms): 522 to 996 s each on 16 vCPUs (AMD EPYC, Intel Xeon)."]}